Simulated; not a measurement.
{"formula": "LiAgUTe3", "space_group": "Cmcm", "property": "refractive index and optical absorption", "method": {"name": "r²SCAN+rVV10 by independent particles, moved to HSE06's gap, without excitons, local fields, phonons or spin–orbit coupling", "program": "dft", "known_error": "We have no test on magnets, and in our tests on 54 other crystals with direct gaps over 1.2 eV, it missed the refractive index measured below the gap by 3% on average."}, "notes": ["Spin–orbit coupling, which is left out, splits a partly filled f shell, and may change the gap and this spectrum markedly.", "The onsets share the error of HSE06's gap. We have no test on such magnets, and in our tests on four magnetic dioxides of actinides HSE06 missed the measured gap by 0.3 eV on average.", "The remaining notes are on the crystal's structure and ground state.", "A partly filled 5f shell has several states in r²SCAN, and a calculation can end in one that is up to 0.1 eV per atom above the lowest, with another gap and another ranking of the magnetic orders.", "The ground state's moments on uranium are the spins alone, without the orbital moments that spin–orbit coupling brings. The real moments on uranium, and their order, may be quite different, or they may vanish.", "r²SCAN+rVV10 can choose the wrong magnetic order, or give one to a crystal that really has none."], "caution": "The crystal's structure or ground state is in some doubt; see the notes after the results.", "structure": {"cell": {"a": 4.275, "b": 14.579, "c": 11.294}, "sites": [["Li", "4c", 0, 0.187, 0.25], ["Ag", "4c", 0, 0.5251, 0.25], ["U", "4a", 0, 0, 0], ["Te", "4c", 0, 0.9054, 0.25], ["Te", "8f", 0, 0.3549, 0.5625]], "relaxed_in": "r²SCAN+rVV10", "starting_structure": "a calculated one from the Open Quantum Materials Database"}, "values": {"refractive_index_at_long_wavelengths": 3.0, "electronic_permittivity": 8.97, "refractive_index_at_589_nm": 3.44, "refractive_index_at_589_nm_by_polarisation": {"along a": 3.8, "along b": 3.36, "along c": 3.2}, "birefringence_at_long_wavelengths": 0.237, "birefringence_at_589_nm": 0.607, "abbe_number": null, "onset_of_direct_absorption_at_1_per_μm_eV": 1.61, "onset_above_band_gap_eV": 0.44, "onset_of_direct_absorption_at_10_per_μm_eV": 1.83, "direct_absorption_at_589_nm_per_μm": 15, "efficiency_of_an_ideal_solar_cell_0.5_μm_thick_by_direct_absorption_percent": 20.9}, "ground_state": {"method": "r²SCAN+rVV10", "program": "dft", "energy_above_hull_meV_per_atom": 66, "magnetic_order": "antiferromagnetic"}, "notes_on_the_results": {"notes": ["Every transition is moved up by 0.86 eV, which makes the least direct gap 1.37 eV, as in HSE06. The band gap in HSE06 is 1.17 eV, and without phonons nothing is absorbed between the two.", "The transition across r²SCAN+rVV10's least direct gap is forbidden or nearly so: its Kane energy 2|p|²/m is under 0.01 eV. The first transition at that point whose mean Kane energy is 1 eV or more lies 2.30 eV higher.", "Some polarisation reaches 1 per μm at 1.57 eV, and at 1.74 eV all of them do, a spread of 0.17 eV. By axis, it is first reached at 1.57 eV along a, 1.74 eV along b and 1.62 eV along c.", "Up to 8 eV, the mean ε₂, smoothed by 0.1 eV, has peaks of 7.5 at 2.8 eV, 9.5 at 3.9 eV, 8.0 at 5.6 eV and 8.2 at 6.6 eV.", "Light of 589 nm lies above the direct gap, so the index there is the real part of a complex one, which we haven't tested and which can change fast with the wavelength. The mean index doesn't rise from 656 nm to 486, where it is 3.52 and 3.50, so it has no Abbe number.", "Sunlight (AM1.5G) offers 41.4 mA/cm² above the band gap of 1.17 eV, of which a film 500 nm thick on a mirror, with no reflection at its front, absorbs 26.3 by direct transitions. With only the radiative loss of a perfect absorber with that gap, a film's efficiency would be 20.9%. That is as uncertain as the absorption near the edge.", "The shift exceeds the gap that it corrects, so the strength of the absorption near the edge is uncertain. Where that absorption is strong, the index is uncertain too, even at long wavelengths. In a magnet one shift for all transitions is crude, and those within an ion's own shell, which colour many such crystals, are missing. Local fields would lower the index and the absorption most for light polarised perpendicular to its layers. In our tests on four layered semiconductors, that index less the one within the layers was 0.2 to 0.6 too high, so a large birefringence may be half the real one, and a small one many times too small or of the wrong sign. With uranium, spin–orbit coupling could lower the edge by anything from almost nothing to about 1.2 eV, and no value from this spectrum is corrected for that. If p, d or f levels of uranium and Te form a band edge, spin–orbit coupling mixes them, which can brighten a weak or forbidden transition, though not one that parity forbids, and can shrink the spread between polarisations. r²SCAN+rVV10 misplaces the f levels of uranium, so the transitions from or to them are unreliable.", "The remaining notes are on the crystal's structure and ground state.", "The ground state's band edges weren't searched for again with spin–orbit coupling, so its gap with that may be too wide.", "In r²SCAN+rVV10, a gap as narrow as this crystal's is often half the real one, or less."]}, "run_times": {"this_property": ["HSE06 single point with band energies, 2 runs (24 atoms, 12 k-points, bands at 8 k-points, spin-polarised): 29 to 61 min each on 32 vCPUs.", "PBEsol+U single point, 2 runs (24 atoms, 4 k-points, spin-polarised): 33 s to 14 min each on 4 vCPUs (Intel Xeon).", "PBEsol+U search for the lowest filling of the orbitals (24 atoms, 4 k-points, spin-polarised, light settings): 14 min on 4 vCPUs (Intel Xeon).", "r²SCAN+rVV10 single point with independent-particle optics, 2 runs (24 atoms, 72 k-points, spin-polarised): 7.8 min (1 k-point for the optics, 86 empty bands) and 2.9 h (172 empty bands, k·p interpolation between the k-points) on 16 vCPUs (Intel Xeon).", "Together these used 99 vCPU-hours."]}}